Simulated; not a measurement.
{"title": "Diffusion of Ga through Ni₂Al₃, by Ni vacancies", "series": ["Ga in intermetallic compounds, on a host atom's site", "Guests in Ni₂Al₃, on the Ni site"], "method": "Plane-wave PAW DFT in our DFT code, in a neutral periodic cell of the ideal crystal, of fixed size, at 0 K, with no zero-point energy or spin–orbit coupling. The learned potential PET-MAD-S 1.6 proposed starting structures, and gives none of the values. r²SCAN relaxed them with quicker settings: a 2×2×2 k-mesh, a smearing of 0.2 eV, coarser grids, larger cores for a host's late metals, and plane waves that fade out around 390 eV. r²SCAN's energies are single points at those structures, on a 6×6×6 mesh (interpolated from a coarser one) with that cutoff at 510 eV and a search for lower electronic and magnetic states, and are extrapolated from a smearing of 0.1 eV to none. PBEsol, RPBE and optB86b-vdW gave single points on the coarse mesh, with spin only where r²SCAN has moments and with those structures stretched to each one's own lattice, and take r²SCAN's correction for the mesh.", "search": "The potential found 32 forms and tried 77 paths between them. r²SCAN then made 19 relaxations, screened the saddles that could matter by single points, and made 9 climbing-image elastic bands, from bent starts. No saddle's vibrations were calculated. The search allows one vacancy, within 5.8 Å of the guest, and at most one host atom on a wrong site, so it leaves out clusters of vacancies. This is diffusion through the perfect lattice, while in a real film grain boundaries are often much faster.", "definitions": "The migration barrier is the highest saddle of the lowest path found on which the guest can travel without end, over the defect's lowest form. The pair has to travel as a whole, so the vacancy must also get round the guest, or leave it and come back. A binding energy is positive where the two attract. The activation energies are the highest saddle over the lone guest on its site, with and without the cost of making the vacancy, and hold at low temperature while few guests are paired. But where a vacancy costs less than the binding energy, most guests on these sites are paired in equilibrium, so the one with equilibrium vacancies counts from the pair, and equals the migration barrier. Clusters aren't allowed for. A guest that prefers another sort of site has to pay that difference too. A removed host atom goes to a reservoir at either of two limits. Each is where the host meets that pure element (face-centred cubic Ni; face-centred cubic Al) or, if that comes first, where the other element's vacancies cost nothing. Each method has its own limits, which are named as in r²SCAN. These are outer bounds, which ignore antisites, the host's other compounds and any that the guest would form. A relaxation volume is by how much the defect would swell the crystal at a fixed shape (which the bulk modulus also assumes), and directions are on the conventional cell's three axes.", "known_errors": "Against measurements, the main method's activation energies with equilibrium vacancies, taken at a pure element's chemical potential or midway between the two and not at these records' narrower limits, were 51% off on average (2.25 eV, and at worst 101% too high, for Mo in MoSi₂) for 10 cases in TiC, ZrC, NbC, NiAl, MoSi₂, TiSi₂, CoSi₂ and TiN, and 9 were too high. That misses our mark for the values. The other functionals erred alike. The cell's size and the search's limits explain a part. The rest, which wasn't tested, is probably that real samples are off stoichiometry, and diffuse by clusters of defects or along boundaries. So diffusion in a real film may be many decades faster. The barrier wasn't checked apart from the other terms. In tests, a final mesh 1.6 times as dense moved 9 barriers by 0.01 eV on average (0.4% of their size, and 0.03 eV at most), and 21 vacancies' formation energies by 0.03 eV on average (1.4% of their size, and 0.13 eV at most). Cells of twice the size moved 14 barriers by 0.09 eV on average (3.0% of their size, and 0.39 eV at most), and 12 vacancies' formation energies by 0.07 eV on average (2.3% of their size, and 0.29 eV at most). VASP in our DFT code's place moved 7 barriers by 0.01 eV on average (0.3% of their size, and 0.02 eV at most), and 4 vacancies' formation energies by 0.01 eV on average (0.3% of their size, and 0.02 eV at most). The search can miss a lower path or form. Of 53 routes that a test searched again, twice as hard and with other potentials, 4 ended with a saddle or a resting form over 0.1 eV lower, and 2 with one that much higher, by up to 23% of the barrier. Binding energies are less sure in proportion. The denser mesh moved 7 of them by 0.03 eV on average (9% of their size, and 0.06 eV at most), and the larger cells moved 10 by 0.04 eV (10%, and 0.14 eV at most).", "doubts": ["Some of these results are doubtful; see the notes after them."], "host": {"name": "Ni₂Al₃", "structure": "Ni₂Al₃ type", "space_group": "P-3m1 (164)", "r²SCAN lattice constants, Å": [4.005, 4.005, 4.869], "r²SCAN bulk modulus, GPa": 145, "supercell": "90 sites, at least 11.96 Å from their images", "formation energy, eV per atom": {"r²SCAN": -0.64, "PBEsol": -0.62, "RPBE": -0.6, "optB86b-vdW": -0.62}, "r²SCAN mean Bader charges, e": {"Ni": -2.75, "Al": 1.83}, "r²SCAN chemical potentials, in eV from the pure elements'": {"Ni-rich": {"Ni": 0.0, "Al": -1.06}, "Al-rich": {"Ni": -1.6, "Al": 0.0}}}, "values": {"migration barrier, eV": {"r²SCAN": 2.94, "PBEsol": 2.75, "RPBE": 2.55, "optB86b-vdW": 2.64}, "vacancy's formation energy, eV": {"against pure Ni": {"r²SCAN": 2.1, "PBEsol": 2.05, "RPBE": 1.93, "optB86b-vdW": 1.96}, "Ni-rich": {"r²SCAN": 2.1, "PBEsol": 2.05, "RPBE": 1.93, "optB86b-vdW": 1.96}, "Al-rich": {"r²SCAN": 0.5, "PBEsol": 0.5, "RPBE": 0.44, "optB86b-vdW": 0.42}}, "activation energy with equilibrium vacancies, eV": {"Ni-rich": {"r²SCAN": 4.87, "PBEsol": 4.61, "RPBE": 4.29, "optB86b-vdW": 4.42}, "Al-rich": {"r²SCAN": 3.28, "PBEsol": 3.06, "RPBE": 2.81, "optB86b-vdW": 2.87}}, "binding energy of the lowest pair, eV": {"r²SCAN": 0.17, "PBEsol": 0.19, "RPBE": 0.18, "optB86b-vdW": 0.18}, "activation energy at a fixed concentration of vacancies, eV": {"r²SCAN": 2.77, "PBEsol": 2.56, "RPBE": 2.37, "optB86b-vdW": 2.46}, "r²SCAN binding energy of a pair 5.77 Å apart, partly with the quicker settings, eV": -0.03, "the path's highest hop that moves the guest": {"in which": "the guest moves 2.91 Å", "its top over the lowest pair, eV": {"r²SCAN": 1.65, "PBEsol": 1.42, "RPBE": 1.34, "optB86b-vdW": 1.4}}, "directions": "That barrier is for travel within the (0 0 1) plane or any equivalent. A vacancy that goes further than 5.8 Å from the guest wasn't tried, and might open more directions at that barrier.", "migration barrier in all three dimensions (an upper bound), eV": {"r²SCAN": 3.07, "PBEsol": 2.96, "RPBE": 2.73, "optB86b-vdW": 2.83}, "agreement": "r²SCAN, PBEsol, RPBE and optB86b-vdW put the migration barrier from 2.55 to 2.94 eV, a spread of 13% of r²SCAN's value."}, "rates": {"about": "Each is log₁₀ of a rate in s⁻¹, as ν exp(−E/kT) with that functional's energy. ν is 5.1 THz, the frequency in a sine-shaped well of the limiting hop's r²SCAN height, length and mass. That leaves out the entropy and the number of equivalent hops, which can add two or more decades, and an error of 0.1 eV is 0.75 decades at 400 °C.", "one pair's passages over the highest saddle": {"100 °C": {"r²SCAN": -27.0, "PBEsol": -24.4, "RPBE": -21.7, "optB86b-vdW": -23.0}, "400 °C": {"r²SCAN": -9.3, "PBEsol": -7.9, "RPBE": -6.4, "optB86b-vdW": -7.1}, "800 °C": {"r²SCAN": -1.1, "PBEsol": -0.2, "RPBE": 0.7, "optB86b-vdW": 0.3}}}, "the lowest form, in r²SCAN": {"form": "The guest is on a site of Ni, 0.09 Å from its centre. Empty site: Ni (4.7 Å from the guest).", "guest's nearest atoms' distances, Å": {"Al": [2.52, 2.55, 2.59, 2.59, 2.66, 2.66, 2.7, 2.74], "Ni": [2.59, 2.59, 2.72]}, "guest's Bader charge, e": -1.46, "guest's Bader volume, Å³": 22.0, "guest's moment, μB": 0.0, "relaxation volume, Å³": 4.6, "atoms around the guest (x y z from it, Å)": "Al 0.08 -0.05 -2.52; Al 0.07 -0.04 2.55; Al 2.16 1.17 -0.82; Al 0.07 -2.45 -0.82; Ni 0.03 2.21 -1.37; Ni -1.89 -1.13 -1.37; Al -2.07 -1.28 1.07; Al 0.08 2.44 1.07; Al -2.20 1.27 -0.90; Ni 2.03 -1.17 -1.37; Al 2.20 -1.27 1.05"}, "the highest saddle, in r²SCAN": {"on a hop in which": "an atom of Ni moves 2.93 Å", "that atom's nearest atoms' distances, Å": {"Al": [2.24, 2.27, 2.28, 2.34], "Ni": [2.81, 2.83, 2.86, 2.9]}, "guest's nearest atoms' distances, Å": {"Al": [2.54, 2.54, 2.55, 2.56, 2.57, 2.59, 2.66, 2.71], "Ni": [2.61, 2.65, 2.66]}, "guest's moment, μB": 0.0, "relaxation volume, Å³": 8.6, "atoms around the guest (x y z from it, Å)": "Al -0.01 -0.05 -2.53; Al 0.06 0.00 2.54; Al 2.09 1.19 -0.85; Al -1.87 -1.27 1.21; Al -2.15 1.13 -0.83; Al 0.00 -2.46 -0.81; Ni -0.01 2.22 -1.37; Ni 1.95 -1.16 -1.38; Ni -1.96 -1.18 -1.36; Al 0.03 2.45 1.05; Al 2.15 -1.27 1.04"}, "path": {"about": "Energies here are r²SCAN's with the quicker settings, over form A, which is the lowest with the final ones. These hops can be repeated without end, and each round advances the guest by 2.0 Å along [1 0 0] on average.", "forms": {"A": {"energy, eV": 0.0, "form": "The guest is on a site of Ni, 0.09 Å from its centre. Empty site: Ni (4.7 Å from the guest)."}, "B": {"energy, eV": 0.19, "form": "The guest is on a site of Ni, 0.03 Å from its centre. Empty site: Ni (4.0 Å from the guest)."}, "C": {"energy, eV": 1.27, "form": "The guest is on a site of Al, 0.4 Å from its centre. Empty or shared sites: Ni (2.3 Å from the guest), Ni (2.3 Å from the guest). An atom of Al (2.6 Å from the guest) lies off the sites, 2.55 Å from an atom of Al."}, "D": {"energy, eV": 1.11, "form": "The guest is on a site of Ni, 0.03 Å from its centre. Empty or shared sites: Ni (4.0 Å from the guest), Ni (4.1 Å from the guest). An atom of Ni (5.0 Å from the guest) lies off the sites, 2.43 Å from an atom of Al."}, "E": {"energy, eV": 0.2, "form": "The guest is on a site of Ni, 0.02 Å from its centre. Empty site: Ni (4.1 Å from the guest)."}, "F": {"energy, eV": 1.19, "form": "The guest lies off the sites, 2.37 Å from the nearest. Empty sites: Ni (2.9 Å from the guest), Ni (2.9 Å from the guest)."}}, "hops": [{"from": "B", "to": "C", "in which": "the guest moves 2.22 Å and an atom of Al moves 2.07 Å", "top, eV": 1.56}, {"from": "C", "to": "B", "in which": "the guest moves 2.22 Å and an atom of Al moves 2.07 Å", "top, eV": 1.56}, {"from": "B", "to": "D", "in which": "an atom of Ni moves 2.94 Å", "top, eV": 2.91}, {"from": "D", "to": "E", "in which": "an atom of Ni moves 2.93 Å", "top, eV": 2.91}, {"from": "E", "to": "F", "in which": "the guest moves 2.91 Å", "top, eV": 1.62}, {"from": "F", "to": "E", "in which": "the guest moves 2.91 Å", "top, eV": 1.62}, {"from": "E", "to": "D", "in which": "an atom of Ni moves 2.93 Å", "top, eV": 2.91}, {"from": "D", "to": "B", "in which": "an atom of Ni moves 2.94 Å", "top, eV": 2.91}]}, "notes_on_the_results": {"doubts": ["With the highest saddle the whole cell distorts (its far half by 0.12 Å), so that energy may depend much on the cell's size.", "A host atom's hop limits the path, and atoms can take wrong sites well under its top. Cycles with two host atoms on wrong sites weren't tried, so the barrier is an upper bound."]}, "run_times": ["r²SCAN relaxation of the perfect supercell, in our DFT code (90 atoms): 26 s on 16 vCPUs (AMD EPYC).", "r²SCAN single points at the full cutoff, on the fine mesh with a search for lower electronic states, and on the coarse mesh, in our DFT code, 9 runs (89 to 90 atoms): 24 to 28 s each on one H100.", "single points in PBEsol, RPBE, optB86b-vdW, in our DFT code, 4 runs (89 to 90 atoms): 9 to 26 s each on one H100.", "relaxations of a reference crystal or molecule in each functional, in our DFT code, 8 runs (1 to 8 atoms): 6 to 79 s each on 8 vCPUs (AMD EPYC, Intel Xeon).", "a search for forms and paths with the learned potential PET-MAD-S 1.6, which only proposes structures (89 atoms): 1,667 s on 8 vCPUs (AMD EPYC).", "a stretch of the search for the lowest path, which is many r²SCAN relaxations and elastic bands, in our DFT code (89 atoms): 106 s on one H100.", "a search for single sites' forms with the learned potential PET-MAD-S 1.6, which only proposes structures, 2 runs (89 to 90 atoms): 64 to 301 s each on 4 vCPUs (AMD EPYC, Intel Xeon).", "r²SCAN relaxations of one site, in our DFT code, 2 runs (89 to 90 atoms): 35 to 50 s each on 8 vCPUs (AMD EPYC, Intel Xeon 6975P-C)."]}